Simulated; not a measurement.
{"material": "amorphous Zr₆₆.₇Co₃₃.₃", "nominal_atomic_percent": {"Co": 33.3, "Zr": 66.7}, "how_its_cells_were_made": "The learned potential PET-OMat-S 1.0 cooled 6 melts of about 102 atoms (starting temperature 1800 to 1900 K) at 14 to 15 K/ps, with its pressure corrected to DFT's, to 45% of their starting temperature, and then to 300 K in a few ps. VASP, in r²SCAN at one k-point, with collinear spin from a ferromagnetic start, then relaxed each glass's atoms and volume at 0 K. So fast a quench leaves more disorder than a real glass has, and the composition may really crystallise or unmix.", "cell": "Number 1 of 6. One cell's values scatter about the glass's.", "atoms_in_the_cell": {"Co": 34, "Zr": 68}, "structure": {"method": "A learned potential's quench, relaxed in r²SCAN by VASP.", "cubic_cell_side_angstrom": 12.392, "positions_angstrom": {"Co": [[2.09, 11.21, 2.65], [0.47, 6.18, 8.73], [4.35, 9.44, 10.39], [10.74, 0.03, 9.87], [11.72, 3.87, 2.07], [11.72, 8.34, 2.49], [0.48, 7.76, 10.94], [10.62, 6.08, 1.59], [8.17, 2.65, 8.14], [6.85, 4.87, 1.86], [10.26, 4.38, 5.56], [3.04, 4.43, 0.82], [9.27, 7.43, 10.5], [8.52, 6.87, 8.37], [1.09, 10.2, 7.55], [6.26, 3.06, 4.66], [2.84, 12.26, 6.65], [10.58, 11.03, 12.32], [2.03, 6.14, 4.59], [4.17, 1.11, 9.94], [6.99, 10.12, 2.49], [3.87, 11.23, 4.64], [11.3, 6.6, 6.52], [4.24, 0.43, 2.26], [0.82, 11.62, 0.36], [2.82, 3.4, 10.4], [0.98, 1.82, 5.92], [5.13, 9.2, 8.21], [5.63, 9.76, 0.14], [10.69, 12.37, 5.37], [7.06, 3.14, 11.99], [9.83, 1.97, 2.18], [4.28, 7.01, 4.98], [4.48, 6.68, 9.69]], "Zr": [[3.46, 9.21, 6.23], [4.68, 3.21, 2.61], [10.31, 5.04, 8.13], [1.62, 8.7, 3.46], [11.86, 10.97, 2.45], [7.37, 2.23, 2.01], [7.78, 4.3, 6.56], [11.21, 5.66, 11.02], [5.61, 11.28, 6.85], [8.54, 1.69, 4.87], [5.0, 4.17, 9.21], [7.88, 4.75, 10.02], [4.3, 2.23, 12.13], [10.94, 10.74, 7.43], [2.88, 2.29, 7.82], [4.35, 10.02, 2.42], [8.67, 0.53, 11.76], [6.64, 7.85, 10.48], [0.6, 4.4, 6.16], [8.92, 7.05, 5.83], [5.39, 5.21, 12.15], [3.67, 6.3, 2.52], [7.89, 9.31, 7.72], [6.45, 5.68, 4.24], [1.68, 3.99, 3.21], [9.13, 8.16, 2.88], [11.73, 6.24, 4.0], [0.71, 6.41, 1.21], [8.93, 11.97, 2.42], [3.12, 11.37, 8.83], [1.94, 1.17, 1.65], [10.68, 2.22, 6.85], [5.86, 6.89, 7.34], [11.68, 1.92, 3.87], [2.29, 8.42, 9.29], [10.93, 8.49, 12.39], [3.94, 7.9, 12.32], [10.2, 2.46, 9.94], [8.59, 10.92, 5.24], [0.36, 0.48, 8.13], [6.28, 8.94, 4.8], [9.35, 10.14, 10.12], [0.97, 7.81, 6.41], [11.08, 9.2, 4.96], [8.09, 9.71, 0.3], [1.0, 11.48, 5.18], [8.61, 0.15, 8.09], [11.24, 8.06, 8.76], [4.02, 4.32, 5.57], [0.79, 3.57, 0.07], [6.6, 1.69, 9.92], [3.25, 1.41, 4.69], [9.23, 4.48, 3.29], [8.53, 6.3, 0.33], [6.2, 11.03, 10.1], [11.47, 1.01, 0.17], [2.82, 5.76, 7.78], [6.29, 7.59, 1.85], [1.63, 1.16, 10.77], [9.57, 3.53, 0.35], [2.29, 5.75, 10.89], [3.49, 11.43, 12.0], [1.45, 9.31, 0.44], [0.55, 3.67, 9.12], [6.11, 12.37, 3.95], [0.12, 10.7, 10.38], [6.13, 12.18, 0.8], [5.8, 1.83, 6.76]]}}, "density": {"method": "The volume that VASP's r²SCAN gave after the learned potential's quench.", "known_error": "Against 31 measured amorphous metals it was 3% high on average, and its root-mean-square error in a change was 9%.", "g_per_cm3": 7.16}}